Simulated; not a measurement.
{"formula": "BaAl(BO3)F2", "space_group": "P6_3/m", "property": "lattice thermal conductivity", "of": {"temperature_K": 300}, "method": {"name": "the phonons' Boltzmann equation with three-phonon, four-phonon and isotope scattering, and wave-like tunnelling between branches, on forces from r²SCAN", "program": "The DFT code, phono3py 4.13 and FourPhonon 1.3, with our own scripts for the force constants", "known_error": "In our test of r²SCAN near 300 K on 44 crystals that are bonded in three dimensions, it lay typically 13% above single crystals' measured values and 50% above polycrystals', and one in ten was off by a factor of 2."}, "notes": ["The crystal is taken as perfectly ordered, and any mixing of its elements on one kind of site, as in a solid solution, would usually lower the conductivity, and greatly if their masses differ widely.", "The conductivity is a mean over directions, for the perfect lattice as it is at 0 K, whether or not that survives to this temperature.", "The force constants were fitted to the forces in 84 randomly displaced supercells, with Born charges found by perturbation theory with r²SCAN.", "The strongest bonds set the cubic forces' share, which says little of a loosely held atom.", "The carriers' medians are weighted by the heat that each mode carries, and that of the free path needn't be the product of the other two. These medians follow whichever modes still carry the heat, so more scattering can raise them.", "Branches are counted from the lowest at each wavevector.", "The phonons' mesh has 405 wavevectors, and a listed mode's share of the heat is that of all its equivalent wavevectors together. The modes nearest Γ also stand for the longer waves that the mesh misses, so their shares, and those of the lowest frequencies, depend on the mesh.", "Tunnelling between branches is in the conductivity, and is left out of the shares of the heat and of the medians.", "Wavevectors q are in the reciprocal axes of the conventional cell.", "The remaining notes are on the crystal's structure and ground state.", "The gap in r²SCAN is typically 20 to 30% too narrow, by our tests."], "structure": {"cell": {"a": 4.887, "c": 9.372}, "sites": [["Ba", "2b", 0, 0, 0], ["Al", "2c", "1/3", "2/3", 0.25], ["B", "2d", "2/3", "1/3", 0.25], ["O", "6h", 0.3829, 0.0555, 0.25], ["F", "4f", "1/3", "2/3", 0.0538]], "relaxed_in": "r²SCAN", "starting_structure": "a calculated one from the Materials Project"}, "values": {"conductivity_W_per_m_K": 2.9, "conductivity_by_axis_W_per_m_K": {"a": 3.1, "b": 3.1, "c": 2.4}, "isotopically_pure_conductivity_W_per_m_K": 2.9, "conductivity_in_100_nm_grains_W_per_m_K": 2.4, "conductivity_by_axis_within_one_100_nm_grain_W_per_m_K": {"a": 2.6, "b": 2.6, "c": 1.9}, "frequency_below_which_heat_is_carried_in_100_nm_grains_cm-1": {"50%": 84, "90%": 420}, "percent_of_heat_by_the_lowest_three_branches_in_100_nm_grains": 44, "lattice_thermal_diffusivity_mm2_per_s": 1.2, "isochoric_heat_capacity_MJ_per_m3_K": 2.37, "heat_carriers": {"median_free_path_nm": 12, "median_speed_km_per_s": 2.6, "median_lifetime_ps": 5.2, "percent_of_heat_capacity_that_carries_half_the_heat": 1.4}, "frequency_below_which_heat_is_carried_cm-1": {"50%": 73, "90%": 367}, "percent_of_heat_by_frequency_cm-1": {"0 to 50": 28, "50 to 100": 40, "100 to 150": 8, "150 to 200": 2, "200 to 250": 0, "250 to 300": 3, "300 to 350": 8, "350 to 400": 3, "400 to 450": 2, "450 to 500": 3, "over 500": 3}, "percent_of_heat_by_branch": {"1": 18, "2": 17, "3": 16, "4": 2, "5": 13, "6": 5, "7 to 48": 28}, "modes_that_carry_the_most_heat": [{"branch": 3, "at": "q = (1/9, 0, 1/5)", "equivalent_wavevectors": 12, "frequency_cm-1": 60, "speed_km_per_s": 4.8, "lifetime_ps": 6.6, "percent_of_heat": 5.5}, {"branch": 1, "at": "q = (1/9, 0, 1/5)", "equivalent_wavevectors": 12, "frequency_cm-1": 33, "speed_km_per_s": 2.7, "lifetime_ps": 19, "percent_of_heat": 5.0}, {"branch": 3, "at": "q = (1/9, 0, 0)", "equivalent_wavevectors": 6, "frequency_cm-1": 51, "speed_km_per_s": 5.3, "lifetime_ps": 7.3, "percent_of_heat": 4.5}, {"branch": 2, "at": "q = (1/9, 0, 0)", "equivalent_wavevectors": 6, "frequency_cm-1": 28, "speed_km_per_s": 3.1, "lifetime_ps": 19, "percent_of_heat": 4.0}, {"branch": 2, "at": "q = (1/9, 0, 1/5)", "equivalent_wavevectors": 12, "frequency_cm-1": 35, "speed_km_per_s": 2.9, "lifetime_ps": 12, "percent_of_heat": 3.7}, {"branch": 3, "at": "q = (0, 0, 1/5)", "equivalent_wavevectors": 2, "frequency_cm-1": 33, "speed_km_per_s": 4.5, "lifetime_ps": 28, "percent_of_heat": 3.6}, {"branch": 1, "at": "q = (1/9, 0, 0)", "equivalent_wavevectors": 6, "frequency_cm-1": 27, "speed_km_per_s": 3.0, "lifetime_ps": 17, "percent_of_heat": 3.4}, {"branch": 5, "at": "q = (1/9, 0, 2/5)", "equivalent_wavevectors": 12, "frequency_cm-1": 79, "speed_km_per_s": 3.9, "lifetime_ps": 5.4, "percent_of_heat": 2.4}], "heat_capacity_weighted_anharmonic_linewidth_percent_of_frequency": 2.1, "cubic_forces_at_classical_thermal_displacements_percent_of_harmonic": 14, "four_phonon_percent_of_heat_carrying_phonons_scattering": 13, "tunnelling_percent_of_conductivity": 7}, "ground_state": {"method": "r²SCAN", "program": "dft", "energy_above_hull_meV_per_atom": 0, "magnetic_order": "none"}, "notes_on_the_results": {"notes": ["The conductivity would be 19% higher without four-phonon scattering, and unchanged in the relaxation-time approximation.", "Our own correction for the longest sound waves, which phono3py's mesh samples poorly, gives 13% of the conductivity.", "The grains' walls are taken to scatter every phonon. The conductivity in grains includes 0.21 W/(m K) of tunnelling, which was calculated again with the walls' scattering added to the modes' widths. The values by axis within one grain include tunnelling.", "Tunnelling isn't calculated again for the mean values without four-phonon scattering and with one isotope of each element, but is held at 0.21 W/(m K).", "By the fitted force constants, the lowest optical mode at Γ is 78 cm⁻¹, moving the atoms mostly perpendicular to c, with 95% of its kinetic energy on Ba; and the lowest mode of the waves that double the cell, at A, is 52 cm⁻¹, moving the atoms mostly perpendicular to c, with 65% of its kinetic energy on Ba, 14% on O and 11% on F. A mode can be low because its atoms are heavy, so these shares needn't show which atom is held most loosely.", "A separate calculation of its harmonic spectrum, by frozen waves, found no imaginary mode at its own wavevectors."]}, "run_times": {"this_property": ["Drawing of randomly displaced supercells: 2 s on 4 vCPUs (Intel Xeon).", "r²SCAN single point, 72 runs: from 6 s (64 atoms, 6 k-points) to 19 s (80 atoms, 2×2×2 k-mesh) on 16 vCPUs (AMD EPYC), summing to 13 min.", "r²SCAN single point, 16 runs (48 atoms): from 21 s (6 k-points) to 27 s (2×2×2 k-mesh) on 4 vCPUs (AMD EPYC), summing to 6.3 min.", "r²SCAN DFPT permittivity and Born charges with their ground state (16 atoms, 75 k-points, further k-points of its own for the field's response): 10 s on 16 vCPUs (AMD EPYC).", "phono3py and FourPhonon, phonon Boltzmann transport with three-phonon scattering and randomly sampled four-phonon processes, after a fit of force constants to given forces (16 atoms, 405 three-phonon q-points): 3.2 min on 16 vCPUs (AMD EPYC).", "Together these used 4.9 vCPU-hours."]}}